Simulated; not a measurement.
{"formula": "AgCd2ZnF8", "space_group": "P-1", "property": "relaxed structure and formation energy", "method": {"name": "r²SCAN", "program": "dft", "known_error": "On oxides and halides in our tests, it missed measured formation enthalpies by 0.07 eV per atom and volumes by 1% on average. Its competing phases and elements may have used any of our builds. Put on one zero, their energies agreed within 0.13 meV per atom in nine of ten, but about one magnetic run in fifty ended in another state."}, "notes": ["DFT took every step of the relaxation. No distortion of lower symmetry was looked for, except any that an order of spins or orbitals brings, so the crystal may be unstable against one.", "The hull is built from a list of measured and predicted phases of these elements, in the same method. Most of those were relaxed by a learned potential and then loosely by DFT, which in a few left the potential's cell as it was.", "In our tests the cohesive energies of 22 transition metals missed by 0.4 eV per atom on average, and a compound carries its elements' errors in proportion.", "A label such as F1 counts that element's sites, in the structure's order.", "The formation energy is relative to fcc Ag, hcp Cd, hcp Zn and F₂ molecules.", "Our list of phases has no other structure of this formula, so none was compared.", "Its gap is called direct or indirect in the zone of the magnetic cell, which is twice as large as the crystal's primitive cell and folds its bands.", "r²SCAN can choose the wrong magnetic order, or give one to a crystal that really has none."], "caution": "Some of these results are doubtful; see the notes after them.", "structure": {"cell": {"a": 4.902, "b": 4.951, "c": 6.961, "alpha": 87.4, "beta": 88.36, "gamma": 88.98}, "sites": [["Ag", "1a", 0, 0, 0], ["Cd", "2i", 0.4907, 0.5008, 0.7414], ["Zn", "1b", 0, 0, 0.5], ["F", "2i", 0.1684, 0.2224, 0.2865], ["F", "2i", 0.1666, 0.1906, 0.7409], ["F", "2i", 0.3119, 0.7323, 0.4937], ["F", "2i", 0.3219, 0.7144, 0.9992]], "relaxed_in": "r²SCAN", "before_relaxation": {"source": "a calculated one from the Alexandria database", "space_group": "P-1", "cell": {"a": 4.637, "b": 5.217, "c": 7.196, "alpha": 86.35, "beta": 89.25, "gamma": 88.34}, "sites": [["Ag", "1a", 0, 0, 0], ["Cd", "2i", 0.4786, 0.5094, 0.7405], ["Zn", "1b", 0, 0, 0.5], ["F", "2i", 0.1376, 0.2442, 0.2889], ["F", "2i", 0.1575, 0.1899, 0.7436], ["F", "2i", 0.3365, 0.7443, 0.4834], ["F", "2i", 0.3428, 0.7202, 0.9982]]}}, "values": {"formation_energy_eV_per_atom": -2.182, "energy_above_hull_meV_per_atom": 47, "cohesive_energy_eV_per_atom": 3.31, "band_gap_eV": 1.07, "gap_is_direct": false, "least_direct_gap_eV": 1.11, "density_g_per_cm3": 5.42, "volume_Å3_per_atom": 14.06, "magnetic_order": "antiferromagnetic", "kind_of_order_is_decided_in_this_method": true, "net_moment_μB_per_formula_unit": 0.0, "dimensions_of_bonding": 3, "is_polar": false, "nearest_neighbours_Å": {"Zn–F": 1.98, "Ag–F": 2.1, "Cd–F": 2.18}, "neighbours": {"Ag": "6 F (2 at 2.10, 2 at 2.14 and 2 at 2.49 Å) [AgF₆ octahedron, uneven bonds, angles 70 to 110°]", "Cd": "6 F at 2.18 to 2.26 Å [CdF₆ octahedron, angles 74 to 104°]", "Zn": "6 F (2 at 1.98, 2 at 2.01 and 2 at 2.15 Å) [ZnF₆ octahedron, angles 80 to 100°]", "F1": "1 Zn at 1.98 Å, 1 Cd at 2.18 Å (Zn–F–Cd 135°) and 1 Ag at 2.49 Å", "F2": "1 Ag at 2.14 Å, 1 Zn at 2.15 Å and 1 Cd at 2.23 Å", "F3": "1 Zn at 2.01 Å and 2 Cd at 2.22 and 2.23 Å", "F4": "1 Ag at 2.10 Å and 2 Cd at 2.25 and 2.26 Å"}, "shortest_distances_of_other_pairs_Å": {"Cd–Cd": 3.36, "Ag–Zn": 3.48, "Cd–Zn": 3.79, "Ag–Cd": 3.84}, "lowest_mixture_of_other_formulas": [{"formula": "AgCdF4", "space_group": "I4/mcm", "share_of_atoms": 0.5, "formation_energy_eV_per_atom": -1.915, "structure_is_by_analogy": true}, {"formula": "CdF2", "space_group": "Fm-3m", "share_of_atoms": 0.25, "formation_energy_eV_per_atom": -2.495, "structure_is_from": "the Materials Project"}, {"formula": "ZnF2", "space_group": "P4_2/mnm", "share_of_atoms": 0.25, "formation_energy_eV_per_atom": -2.591, "structure_is_from": "the Materials Project"}], "energy_above_that_mixture_meV_per_atom": 47}, "notes_on_the_results": {"notes": ["Through its 6 F, Ag shares edges with 2 Zn, and corners with 8 Cd. Through its 6 F, Cd shares edges with 2 Cd, and corners with 4 Ag and 4 Zn. Through its 6 F, Zn shares edges with 2 Ag, and corners with 8 Cd.", "Started from a learned potential's guess instead, DFT relaxes the crystal into another form, which isn't clearly lower.", "Without a U, the gap in r²SCAN of a compound with moments on an open d shell can be several times too narrow."]}, "run_times": {"relaxation_and_ground_state": ["The learned potential PET-MAD, first guess at the structure, which DFT may not use (12 atoms): 13 s on 4 vCPUs (AMD EPYC).", "r²SCAN single point, 5 runs (12 atoms): from 13 s (64 k-points, light settings) to 31 s (60 k-points, spin-polarised) on 4 vCPUs (Intel Xeon), summing to 1.7 min.", "r²SCAN single point, 25 runs (spin-polarised): from 5 s (24 atoms, 32 k-points, light settings) to 50 s (12 atoms, 256 k-points) on 16 vCPUs, summing to 7.4 min.", "r²SCAN relaxation, 4 runs (12 atoms, spin-polarised): from 9 s (60 k-points, 6 steps) to 31 s (108 k-points, 7 steps) on 16 vCPUs, summing to 61 s.", "r²SCAN single point with band energies, 2 runs (24 atoms, 120 k-points, spin-polarised): 50 s (bands at 114 k-points) and 58 s (bands at 74 k-points) on 16 vCPUs (Intel Xeon).", "Together these used 2.9 vCPU-hours."]}}